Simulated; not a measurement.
{"formula": "FrTaCl6", "space_group": "C2/c", "property": "spin–orbit splittings at the band edges", "method": {"name": "r²SCAN with spin–orbit coupling", "program": "dft", "known_error": "In our tests on 11 semiconductors with no atom heavier than tellurium, r²SCAN's split-off energies were typically 5% under the measured ones (in Carrier and Wei, arXiv:cond-mat/0403409), while its gaps are usually too narrow, and its spin splittings have had only one test against measurement (Sakano et al., arXiv:1205.3005)."}, "notes": ["The bands, and so the gap, were made self-consistent with spin–orbit coupling, with no atom moved.", "The crystal has an inversion, which with time reversal keeps every level twofold, so no band's spins are split.", "Coordinates of k are in the reciprocal axes of the conventional cell.", "The remaining notes are on the crystal's structure and ground state.", "Nearly all the compounds of Fr from which the hull is built are copies of like elements' compounds, so a missing competing phase is likelier than usual.", "The gap of a halide in r²SCAN+rVV10 is typically 25 to 35% too narrow, by our tests."], "structure": {"cell": {"a": 12.214, "b": 6.292, "c": 12.313, "beta": 101.53}, "sites": [["Fr", "4e", 0, 0.1122, 0.25], ["Ta", "4c", 0.25, 0.25, 0], ["Cl", "8f", 0.0806, 0.3887, 0.8983], ["Cl", "8f", 0.1541, 0.0563, 0.5396], ["Cl", "8f", 0.2155, 0.4163, 0.1617]], "relaxed_in": "r²SCAN+rVV10", "starting_structure": "a guess, made by putting other elements into another crystal's structure, with its cell estimated from like compounds, by learned potentials and a fit to DFT's volumes"}, "values": {"r²SCAN_gap_without_the_coupling_eV": 3.19, "r²SCAN_gap_with_the_coupling_eV": 3.1, "valence_top_at": "near k = (0.23, 0.02, −0.12)", "conduction_bottom_at": "zone-boundary point k = (0.5, 0.5, −0.5)", "valence_spin_splitting_meV": 0, "valence_spin_splitting_coefficient_α_eV_Å": 0, "conduction_spin_splitting_meV": 0, "conduction_spin_splitting_coefficient_α_eV_Å": 0}, "ground_state": {"method": "r²SCAN+rVV10", "program": "dft", "energy_above_hull_meV_per_atom": 0, "magnetic_order": "none"}, "notes_on_the_results": {"notes": ["Without the coupling, neither edge is a threefold level that lies clear of the other bands, so no split-off energy is given."]}, "run_times": {"this_property": ["r²SCAN single point (16 atoms, 24 k-points): 15 s on 4 vCPUs (AMD EPYC).", "r²SCAN single point (16 atoms, 80 k-points): 8 s on 16 vCPUs (AMD EPYC).", "r²SCAN single point with band energies, 2 runs (16 atoms, 24 k-points): 10 s (bands at 60 k-points) and 14 s (bands at 65 k-points) on 16 vCPUs (AMD EPYC).", "r²SCAN single point with band energies (16 atoms, 24 k-points, bands at 17 k-points): 20 s on 4 vCPUs (AMD EPYC).", "r²SCAN+SOC single point with band energies (16 atoms, 24 k-points, with a search for the band edges over many further k-points): 7.8 min on 16 vCPUs (AMD EPYC).", "Together these used 2.3 vCPU-hours."]}}